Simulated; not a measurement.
{"formula": "NaLi2Cl3", "space_group": "I4/mmm", "property": "effective masses", "method": {"name": "r²SCAN without spin–orbit coupling or phonons, as the bare bands' conductivity masses, averaged over each edge's carriers at 300 K", "program": "The DFT code and BoltzTraP2 26.3.1", "known_error": "In our tests against HSE06 with spin–orbit coupling, r²SCAN's mean masses were 8% off for the electrons of 12 semiconductors and 13% off for the holes of nine, which were mostly too light."}, "notes": ["A carrier's mass is the harmonic mean over directions.", "The distance to the next band is the least at one k-point, among the states within 0.1 eV of the edge.", "Spin–orbit coupling splits a degenerate valence top, and can make the holes' density-of-states mass lighter.", "The remaining notes are on the crystal's structure and ground state.", "The gap of a halide in r²SCAN is typically 25 to 35% too narrow, by our tests."], "values": {"electron_mass_mₑ": 0.46, "electron_masses_by_direction_mₑ": {"in the ab plane": 0.45, "along c": 0.47}, "electron_density_of_states_mass_mₑ": 0.45, "effective_density_of_conduction_states_at_300_K_per_cm3": 7.6e+18, "conduction_bottom_at": "Γ", "distance_to_the_next_conduction_band_eV": 2.11, "hole_mass_mₑ": 2.4, "hole_masses_by_direction_mₑ": {"in the ab plane": 2.3, "along c": 2.7}, "hole_density_of_states_mass_mₑ": 5.8, "effective_density_of_valence_states_at_300_K_per_cm3": 3.5e+20, "valence_top_at": "Γ", "distance_to_the_next_valence_band_eV": 0.0}, "structure": {"cell": {"a": 3.774, "c": 15.794}, "sites": [["Na", "2a", 0, 0, 0], ["Li", "4e", 0, 0, 0.3293], ["Cl", "2b", 0, 0, 0.5], ["Cl", "4e", 0, 0, 0.1725]], "relaxed_in": "r²SCAN", "starting_structure": "a calculated one from the Alexandria database"}, "ground_state": {"method": "r²SCAN", "program": "dft", "energy_above_hull_meV_per_atom": 26, "magnetic_order": "none"}, "notes_on_the_results": {"notes": ["Two bands meet at the valence top, to within 5 meV."]}, "run_times": {"this_property": ["r²SCAN single point with band energies, 6 runs (6 atoms, 72 k-points): from 7 s (bands at 32 k-points) to 15 s (bands at 320 k-points) on 4 vCPUs (Intel Xeon), summing to 67 s.", "BoltzTraP2, band interpolation and Boltzmann transport (6 atoms, 6 bands, 542 irreducible k-points): 37 s on 4 vCPUs (AMD EPYC).", "Together these used 6.9 vCPU-minutes."]}}